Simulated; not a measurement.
{"formula": "Ca4EuO(BO3)3", "space_group": "Cm", "property": "electric field gradients and quadrupole couplings", "method": {"name": "r²SCAN", "program": "dft", "known_error": "In our tests on 74 crystals, none a known magnet or with a U, 83 quadrupole couplings lay typically 10% from the measured ones, but small ones can be far off, and in four salts with nearly degenerate d orbitals Fe's Mössbauer splittings were mostly 1.6 to 3 times too large."}, "notes": ["The gradients are for atoms at rest. Vzz is the tensor's principal value of largest size. A coupling is the size of eQVzz/h, for the isotope's tabulated quadrupole moment Q (Stone, IAEA, INDC(NDS)-0833, 2021). A site's number counts its element's sites in the structure's order.", "Spin–orbit coupling is left out, which can move the gradients at and beside Eu. In our tests it moved some heavy elements' by next to nothing, and Bi's in Bi₂Se₃ by over half.", "The gradients are those of the magnetic state, whose order, uneven filling of the orbitals or slight distortion can give a site a gradient or an asymmetry that the structure's symmetry forbids. Where it makes a site's atoms differ, the largest is given. An NQR line leaves out the hyperfine field of that order, which would split it.", "The remaining notes are on the crystal's structure and ground state.", "r²SCAN puts Eu's filled 4f levels too high, which narrows the gap of a compound of divalent Eu or closes it, and its volume can be 5% too small. It also binds trivalent Eu too weakly, by about 0.6 eV for each Eu atom beyond its usual error, in our test against measurement.", "Beside the open 4f shell of trivalent Ce, Eu or Yb, the gap in r²SCAN usually opens at the 4f levels, and was 4 to 8 times too narrow in our tests on five oxides.", "r²SCAN can choose the wrong magnetic order, or give one to a crystal that really has none."], "caution": "Some of these results are doubtful; see the notes after them.", "values": {"sites": {"Ca1": {"Vzz_1e21_V_per_m2": 2.68, "asymmetry": 0.29, "isotope": "43Ca", "quadrupole_coupling_size_MHz": 2.64, "highest_NQR_line_MHz": 0.561}, "Ca2": {"Vzz_1e21_V_per_m2": -1.36, "asymmetry": 0.86, "isotope": "43Ca", "quadrupole_coupling_size_MHz": 1.35, "highest_NQR_line_MHz": 0.266}, "Eu": {"Vzz_1e21_V_per_m2": null}, "B1": {"Vzz_1e21_V_per_m2": 2.73, "asymmetry": 0.06, "Vzz_axis": "along c", "isotope": "11B", "quadrupole_coupling_size_MHz": 2.68, "highest_NQR_line_MHz": 1.34}, "B2": {"Vzz_1e21_V_per_m2": 2.69, "asymmetry": 0.06, "Vzz_axis": "at 89° to its shortest bond (to O)", "isotope": "11B", "quadrupole_coupling_size_MHz": 2.64, "highest_NQR_line_MHz": 1.32}, "O1": {"Vzz_1e21_V_per_m2": -0.65, "asymmetry": 0.77, "isotope": "17O", "quadrupole_coupling_size_MHz": 0.401, "highest_NQR_line_MHz": 0.11}, "O2": {"Vzz_1e21_V_per_m2": -6.23, "asymmetry": 0.81, "isotope": "17O", "quadrupole_coupling_size_MHz": 3.86, "highest_NQR_line_MHz": 1.05}, "O3": {"Vzz_1e21_V_per_m2": -5.64, "asymmetry": 0.59, "isotope": "17O", "quadrupole_coupling_size_MHz": 3.49, "highest_NQR_line_MHz": 0.988}, "O4": {"Vzz_1e21_V_per_m2": -5.3, "asymmetry": 0.65, "isotope": "17O", "quadrupole_coupling_size_MHz": 3.28, "highest_NQR_line_MHz": 0.92}, "O5": {"Vzz_1e21_V_per_m2": -6.02, "asymmetry": 0.58, "isotope": "17O", "quadrupole_coupling_size_MHz": 3.73, "highest_NQR_line_MHz": 1.06}, "O6": {"Vzz_1e21_V_per_m2": -5.2, "asymmetry": 0.89, "isotope": "17O", "quadrupole_coupling_size_MHz": 3.22, "highest_NQR_line_MHz": 0.867}}}, "structure": {"cell": {"a": 8.057, "b": 16.033, "c": 3.567, "beta": 101.4}, "sites": [["Ca", "4b", 0, 0.113, 0], ["Ca", "4b", 0.1246, 0.3168, 0.3321], ["Eu", "2a", 0.3587, 0, 0.6734], ["B", "2a", 0.7336, 0, 0.3737], ["B", "4b", 0.3123, 0.194, 0.7569], ["O", "2a", 0.1841, 0, 0.0874], ["O", "2a", 0.5586, 0, 0.2772], ["O", "4b", 0.1552, 0.17, 0.5595], ["O", "4b", 0.3283, 0.2687, 0.9503], ["O", "4b", 0.32, 0.4255, 0.4212], ["O", "4b", 0.4523, 0.1442, 0.756]], "relaxed_in": "r²SCAN", "starting_structure": "a calculated one from the Open Quantum Materials Database"}, "ground_state": {"method": "r²SCAN", "program": "dft", "energy_above_hull_meV_per_atom": 0, "magnetic_order": "ferromagnetic", "kind_of_order_is_decided_in_this_method": false}, "notes_on_the_results": {"notes": ["In 10²¹ V/m², Vzz comes out as −13.6 (asymmetry 0.20) at Eu. That isn't given as a value, since the f shell isn't half full, and this calculation can't be relied on for which of its orbitals are filled.", "By Löwdin's projections, B1's p orbital along the axis of Vzz holds 0.54 electrons, and the two across it 0.65 each on average; B2's p orbital along the axis of Vzz holds 0.56 electrons, and the two across it 0.65 each on average. These counts move charge from anions to cations, so they compare only between sites with like neighbours, and to about 0.03 electron. In our tests an imbalance of under 0.2 electron followed the gradient poorly.", "Where the asymmetry is near 1, Vzz's sign and axis say little.", "The remaining notes are on the crystal's structure and ground state.", "Its Eu has a moment of about 6 μB, which marks it as trivalent, or nearly so. The real trivalent ion has no moment in its ground state, since its orbital moment, which is left out here, cancels its spin. r²SCAN also puts its one empty majority-spin 4f level at or just above the Fermi level, which closes any real gap or makes it far too narrow.", "The magnetic order is undecided, since the lowest states are too close to rank with confidence."]}, "run_times": {"this_property": ["r²SCAN single point with electric field gradients (18 atoms, 192 k-points, spin-polarised): 71 s on 16 vCPUs (AMD EPYC).", "r²SCAN single point (18 atoms, 192 k-points, spin-polarised): 91 s on 16 vCPUs (AMD EPYC).", "Together these used 43 vCPU-minutes."]}}